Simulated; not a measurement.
{"formula": "K3Ti2Br9", "space_group": "P2_1", "property": "effective masses", "method": {"name": "r²SCAN+U+rVV10 without spin–orbit coupling or phonons, as the bare bands' conductivity masses, averaged over each edge's carriers at 300 K", "program": "The DFT code and BoltzTraP2 26.3.1"}, "notes": ["A carrier's mass is the harmonic mean over directions.", "The distance to the next band is the least at one k-point, among the states within 0.1 eV of the edge.", "The moments are held in their order, which a real crystal may have lost at 300 K. Another order, even of nearly the same energy, can halve or double a heavy mass.", "Values are capped at 50 mₑ. A heavier mass is only rough, and the interpolation's noise can make it far too light.", "These masses can depend strongly on the U, and with the same U two codes differed by a quarter in one of our tests. Real carriers in such a crystal may hop as small polarons, which are left out.", "Coordinates of k are in the reciprocal axes of the conventional cell.", "The remaining notes are on the crystal's structure and ground state.", "In our tests on five chlorides and bromides, the gap in r²SCAN with a U was up to 1.5 eV too narrow.", "r²SCAN+U+rVV10 can choose the wrong magnetic order, or give one to a crystal that really has none.", "A U can give moments to a compound with one d electron that really has none, as it does the metal SrVO₃, and VO₂, whose ions really pair.", "With a U, an order of the d orbitals can distort a crystal far more than it really does."], "caution": "Some of these results are doubtful; see the notes after them.", "values": {"electron_mass_mₑ": 20, "electron_masses_by_direction_mₑ": {"at 19° from the normal to the bc plane": 9.9, "at 19° from c": 22, "along b": "over 50"}, "electron_density_of_states_mass_mₑ": 9.5, "effective_density_of_conduction_states_at_300_K_per_cm3": 7.4e+20, "conduction_bottom_at": "zone-boundary point k = (0.5, 0, −0.5)", "distance_to_the_next_conduction_band_of_its_spin_eV": 0.01, "hole_mass_mₑ": 16, "hole_masses_by_direction_mₑ": {"at 2° from c": 6.2, "at 2° from the normal to the bc plane": 44, "along b": "over 50"}, "hole_density_of_states_mass_mₑ": 10, "effective_density_of_valence_states_at_300_K_per_cm3": 8e+20, "valence_top_at": "zone-boundary point k = (0, 0, 0.5)", "distance_to_the_next_valence_band_of_its_spin_eV": 0.06}, "structure": {"cell": {"a": 7.334, "b": 18.36, "c": 7.378, "beta": 119.69}, "sites": [["K", "2a", 0.0079, 0, 0.0069], ["K", "2a", 0.3249, 0.6886, 0.7046], ["K", "2a", 0.3406, 0.3124, 0.628], ["Ti", "2a", 0.3404, 0.9092, 0.6916], ["Ti", "2a", 0.3459, 0.0923, 0.6537], ["Br", "2a", 0.0192, 0.0033, 0.5577], ["Br", "2a", 0.1185, 0.8333, 0.3768], ["Br", "2a", 0.1311, 0.1601, 0.3114], ["Br", "2a", 0.2258, 0.8419, 0.9197], ["Br", "2a", 0.2276, 0.1713, 0.8505], ["Br", "2a", 0.3222, 0.6596, 0.2524], ["Br", "2a", 0.3278, 0.338, 0.1771], ["Br", "2a", 0.4551, 0.508, 0.0047], ["Br", "2a", 0.4563, 0.9911, 0.4641]], "relaxed_in": "r²SCAN+U+rVV10 (U = 1.4 eV on Ti)", "starting_structure": "a calculated one from the Materials Cloud three-dimensional crystals database, as copied in the data set Massive Atomic Diversity"}, "ground_state": {"method": "r²SCAN+U+rVV10", "program": "dft", "energy_above_hull_meV_per_atom": 0, "magnetic_order": "antiferromagnetic"}, "notes_on_the_results": {"notes": ["Electrons, whose edge lies at the zone-boundary point k = (0.5, 0, −0.5): 9.87 mₑ at 19° from the normal to the bc plane, 21.8 at 19° from c and 3100 along b, with a harmonic mean of 20.3. Their density-of-states mass, with all bands and valleys, is 9.55 mₑ. At the edge's own wavevector, the next band of its spin lies 0.12 eV higher. Among the states within 0.1 eV of the edge, that vertical distance falls to about 0.01 eV.", "The valence band comes within 0.02 eV of its top at the zone-boundary point k = (0.5, 0, −0.5) too.", "Holes, whose edge lies at the zone-boundary point k = (0, 0, 0.5): 6.22 mₑ at 2° from c, 43.9 at 2° from the normal to the bc plane and 450 along b, with a harmonic mean of 16.1. Their band comes within 0.02 eV of that edge at the zone-boundary point k = (0.5, 0, −0.5), where the gap counts as direct. Their density-of-states mass, with all bands and valleys, is 10.1 mₑ. At the edge's own wavevector, the next band of its spin lies 0.11 eV lower. Among the states within 0.1 eV of the edge, that vertical distance falls to about 0.06 eV.", "The remaining notes are on the crystal's structure and ground state.", "The crystal's relaxation began in space group P6_3/m with 28 atoms in the primitive cell, and didn't keep that symmetry."], "on_the_method": {"known_error": "We have no test on magnets or on bands as narrow as its electrons' and holes', whose masses depend strongly on the functional and the U, and whose real carriers often hop as small polarons."}}, "run_times": {"this_property": ["r²SCAN+U+rVV10 single point with band energies, 4 runs (28 atoms, 42 k-points, spin-polarised): from 1.9 min (bands at 38 k-points) to 8.0 min (bands at 320 k-points) on 16 vCPUs (AMD EPYC), summing to 23 min.", "BoltzTraP2, band interpolation and Boltzmann transport (28 atoms, 12 bands, 222 irreducible k-points): 4 s on 4 vCPUs (Intel Xeon).", "Together these used 6.0 vCPU-hours."]}}